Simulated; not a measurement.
{"formula": "Li2TeO4", "space_group": "P4_122", "property": "piezoelectric response", "method": {"name": "r²SCAN, from the Berry phases and stresses of strained cells, the Born charges and the vibrations at Γ, at 0 K", "program": "dft", "known_error": "In our tests of r²SCAN on three crystals like wurtzite, d₃₃ was 2 to 20% from the measured one, and a soft crystal's coefficients, or those whose electrons' and atoms' parts largely cancel, can be much further off."}, "notes": ["The coefficients are the independent ones of one domain, in Voigt's notation, with x along a and y in the plane of a and b. e is for a held strain, and d for a free crystal. Both change sign in the inverted crystal.", "The values leave out spin–orbit coupling.", "The remaining notes are on the crystal's structure and ground state.", "The gap in r²SCAN is typically 20 to 30% too narrow, by our tests."], "caution": "Some of these results are doubtful; see the notes after them.", "values": {"largest_longitudinal_e_C_per_m2": 0.0, "largest_longitudinal_d_pC_per_N": 0.0, "largest_shear_d_pC_per_N": 1.5, "size_of_hydrostatic_d_pC_per_N": 0.0, "largest_longitudinal_g_mV_m_per_N": 0.0, "largest_thickness_coupling_k2_percent": 0.0, "largest_shear_thickness_coupling_k2_percent": 0.1, "largest_clamped_film_e31f_C_per_m2": 0.09, "largest_harvesting_figure_GPa": 0.12, "e_C_per_m2": {"e14": 0.09}, "d_pC_per_N": {"d14": 1.5}, "elastic_constants_GPa": {"C11": 140, "C12": 37.8, "C13": 52.6, "C33": 112, "C44": 60.6, "C66": 34.2}}, "structure": {"cell": {"a": 6.036, "c": 8.305}, "sites": [["Li", "4a", 0, 0.2076, 0], ["Li", "4c", 0.2455, 0.2455, 0.375], ["Te", "4b", 0.5, 0.2299, 0], ["O", "8d", 0.0309, 0.2683, 0.7446], ["O", "8d", 0.2751, 0.4808, 0.9841]], "relaxed_in": "r²SCAN", "starting_structure": "a calculated one from the Materials Project"}, "ground_state": {"method": "r²SCAN", "program": "dft", "energy_above_hull_meV_per_atom": 0, "magnetic_order": "none"}, "notes_on_the_results": {"notes": ["Its symmetry allows a shear response alone, and no longitudinal one. Of e₁₄, 0.00 comes from the electrons with the atoms held, and +0.09 from the atoms' shifts, to which the vibration at 185 cm⁻¹ (74% O, 14% Te and 11% Li, by kinetic energy) gives +0.09.", "A plate's most nearly longitudinal thickness vibration has a coupling k² of under 0.1%, however the plate is cut. A shear thickness vibration's k² is up to 0.1%, with the normal along (x, y, z) = (0.79, 0.00, 0.61). Its motion is along (x, y, z) = (0.00, 1.00, 0.00), with an e of 0.04 C/m² in size and a stiffness at zero field of 44.1 GPa. The static permittivity along that normal is 8.8.", "In a film that its substrate holds in the plane, the transverse coefficient e₃₁,f, which is the charge on its faces for a stretch in the plane, is up to 0.09 C/m² in size, with the film's normal along (x, y, z) = (0.37, 0.93, 0.06). With that normal, e₃₁,f is +0.09 C/m² for a stretch along (x, y, z) = (−0.67, 0.23, 0.70), against −0.09 for one across that. Of the +0.09, 0.00 comes from the electrons with the atoms held, and +0.09 from the atoms' shifts, to which the vibration at 185 cm⁻¹ (74% O, 14% Te and 11% Li, by kinetic energy) gives +0.09. The harvesting figure e₃₁,f²/ε is up to 0.12 GPa, with the normal along (x, y, z) = (0.37, 0.93, 0.05), where the film's relative permittivity is 7.3.", "The largest shear coefficient of any cut is 1.5 pC/N in size, with the field along any direction normal to c, and the shear in the plane normal to the field. The crystal isn't polar, so an equal pressure on all sides gives no polarisation.", "No total e here reaches 0.1 C/m², and two programs' values can differ by 0.02 C/m², so e and the figures that follow from it are rough."]}, "run_times": {"this_property": ["r²SCAN DFPT Γ-point phonons, permittivity and Born charges with their ground state (28 atoms, 36 k-points, further k-points of its own for the field's response): 6 s on one H100 GPU.", "r²SCAN single point with Berry-phase polarisation, 5 runs (28 atoms, 48 k-points): 24 to 36 s each on 4 vCPUs (Intel Xeon), summing to 2.5 min.", "Together these used 9.8 vCPU-minutes and 6 s of an H100."]}}